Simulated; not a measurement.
{"formula": "AuTiS2", "space_group": "P6_3/mmc", "property": "Mössbauer parameters", "of": {"nucleus": "197Au"}, "method": {"name": "r²SCAN", "program": "dft", "known_error": "Those of linear gold(I) were 11 to 38% too small, and those of square-planar gold(III) up to 1.9 mm/s off, most of all where the measured one is near zero. These runs use the DFT code's usual PAW data, as the ground state did."}, "notes": ["The hyperfine field rests on the calculated magnetic order, leaves out its orbital and dipolar parts, which can be as large, and isn't given as a value. It has hardly been tested at this nucleus, and may be several times off.", "Spin–orbit coupling is left out, which can move the gradients at and beside Au. In our tests it moved some heavy elements' by next to nothing, and Bi's in Bi₂Se₃ by over half.", "The gradients are those of the magnetic state, whose order, uneven filling of the orbitals or slight distortion can give a site a gradient or an asymmetry that the structure's symmetry forbids.", "The remaining notes are on the crystal's structure and ground state.", "r²SCAN can choose the wrong magnetic order, or give one to a crystal that really has none."], "caution": "The crystal's structure or ground state is in some doubt; see the notes after the results.", "structure": {"cell": {"a": 3.422, "c": 15.038}, "sites": [["Au", "2a", 0, 0, 0], ["Ti", "2c", "1/3", "2/3", 0.25], ["S", "4e", 0, 0, 0.1534]], "relaxed_in": "r²SCAN", "starting_structure": "a calculated one from the Alexandria database"}, "values": {"sites": {"Au": {"isomer_shift_mm_per_s": null, "quadrupole_splitting_mm_per_s": -4.58, "Vzz_1e21_V_per_m2": -43.1, "asymmetry": 0, "Vzz_axis": "along c (towards a neighbouring S)", "contact_hyperfine_field_T": null}}}, "ground_state": {"method": "r²SCAN", "program": "dft", "energy_above_hull_meV_per_atom": 49, "magnetic_order": "antiferromagnetic"}, "notes_on_the_results": {"notes": ["The parameters are for atoms at rest. Velocities are for the γ ray of 77.3 keV. The splitting has the sign of eQVzz, for the ground level's tabulated quadrupole moment Q of +547 mb (Stone, IAEA, INDC(NDS)-0833, 2021).", "At Au the isomer shift comes out as +1.75 mm/s.", "At Au the calculation gives a contact hyperfine field of zero.", "By Löwdin's projections in the DFT code, Au's d orbitals hold 9.68 electrons, and dxy + dx²−y² − (dxz + dyz)/2 − dz² is +0.25, with z along the axis of Vzz. These counts move charge from anions to cations, so they compare only between sites with like neighbours, and to about 0.03 electron. A positive imbalance makes Vzz more positive, but uneven p orbitals, which aren't counted, often outweigh it.", "The isomer shift is against a source in Pt, from the density at the nucleus by a straight line that is fitted to the measured shifts of 12 sites. It misses those by nearly a fifth of their range, so the shift isn't given as a value.", "The remaining notes are on the crystal's structure and ground state.", "Calculated moments can open a gap as narrow as this crystal's in one that is really a metal, as r²SCAN's do in TaSe₂, though a real gap may also be wider."]}, "run_times": {"this_property": ["r²SCAN single point with electric field gradients (8 atoms, 363 k-points, spin-polarised): 1.9 min on 4 vCPUs (Intel Xeon).", "r²SCAN single point (8 atoms, 363 k-points, spin-polarised): 73 s on 4 vCPUs (Intel Xeon).", "Together these used 12 vCPU-minutes."]}}